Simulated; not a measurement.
{"material": "amorphous Ti₇₃Hf₂₇ oxide", "family": "amorphous high-κ oxides", "design": {"base": "Ti", "second": "Hf", "second_percent": 27, "third": null, "third_percent": 0, "fourth": null, "fourth_percent": 0, "nitrogen": 0}, "nominal_atomic_percent": {"Hf": 9.0, "O": 66.67, "Ti": 24.33}, "method": "One cell of this glass, which learned potentials quenched from the melt and DFT then relaxed. One cell's values scatter about the glass's. Springs kept the hot anions from pairing. So fast a quench leaves more disorder than a real glass has, and the composition may really crystallise or unmix. VASP then calculated the cells in r²SCAN+rVV10 at one k-point, without spin. A cell counts as relaxed if no force is over 0.15 eV/Å. A learned potential proposes how the ions follow a strain or a field, and directions in which it slides are pinned. That can leave one cell's modulus a fifth too high. The moduli are Voigt's averages, an upper bound. Neighbours are counted within 1.32 times the cation's usual distance to its three nearest anions, and their means are over the cations. The mean bond length averages each kind of bond's median. The formation energy is from the elements' crystals and molecules, whose runs had their own cutoff and k-meshes, with no correction. The electrons' responses are plain r²SCAN's. The spectrum is of independent electrons on a finer mesh, with the empty bands raised by HSE06's shift. Tauc's line is fitted where α is 30,000 to 200,000 per cm, and no gap is given where it ends well below the cells' lowest transitions. The index is at 633 nm, from ε∞ in a finite field, with that spectrum's dispersion.", "check_against_measurements": {"summary": "Against measurements on dense films and bulk glasses of oxides and oxynitrides, this method's mean error, and its root-mean-square error in a change, were: density 1% low and 5% (45 cases); Young's modulus 18% low and 21% (29 cases); index 1% high and 3% (34 cases); dielectric constant κ 3% low and 37% (76 cases); Tauc gap 13% low and 23% (31 cases, and 1 with no value). Over amorphous materials of all sorts, they were 1% high and 2% for 50 bond lengths, and 1% high and 13% for 53 coordination numbers. No formation energy or thermal conductivity was compared.", "properties": {"density": {"bar": "met", "least_change_taken_as_resolved": "12%"}, "Young's modulus": {"bar": "missed, with an error in a change of 21% (23% among films), against a bar of 11% and 64% for predicting no change", "least_change_taken_as_resolved": "26%"}, "refractive index": {"bar": "missed, with an error in a change of 4.1% among films, against a bar of 3.5% and 19% for predicting no change", "least_change_taken_as_resolved": "7%"}, "dielectric constant κ": {"bar": "missed, with an error in a change of 37% (45% among films), against a bar of 15% and 90% for predicting no change", "least_change_taken_as_resolved": "57%"}, "Tauc gap": {"bar": "missed, with an error in a change of 23%, against a bar of 9% and 39% for predicting no change", "least_change_taken_as_resolved": "26%"}, "mean bond length": {"bar": "missed, with an error in a change of 2.7% among films, against a bar of 2% and 22% for predicting no change", "least_change_taken_as_resolved": "4%"}, "mean coordination number": {"bar": "missed, with an error in a change of 13% (15% among films), against a bar of 10% and 69% for predicting no change", "least_change_taken_as_resolved": "17%"}}}, "atoms_in_the_cell": {"Hf": 9, "O": 66, "Ti": 24}, "density_g_per_cm3": 5.704, "youngs_modulus_gpa": 141.93, "mean_coordination": 6.152, "mean_bond_length_angstrom": 2.004, "formation_energy_ev_per_atom": -3.407, "bulk_modulus_gpa": 131.524, "shear_modulus_gpa": 53.755, "failures": [], "structure_from_the_learned_potential": {"cubic_cell_side_angstrom": 10.369, "positions_angstrom": {"Hf": [[3.633, 0.449, 5.467], [3.065, 2.817, 3.454], [1.543, 6.361, 3.249], [6.075, 3.329, 5.126], [0.381, 3.79, 1.509], [3.06, 9.214, 2.868], [10.276, 9.981, 6.394], [8.091, 1.471, 1.992], [8.694, 7.753, 4.195]], "O": [[7.478, 2.144, 3.917], [8.222, 6.319, 2.584], [9.218, 9.326, 8.238], [7.233, 8.09, 0.538], [1.575, 6.751, 8.699], [9.859, 6.353, 7.104], [3.156, 9.011, 4.827], [1.684, 4.416, 7.345], [4.189, 0.866, 7.385], [5.039, 6.702, 5.516], [10.229, 8.824, 4.86], [6.894, 1.783, 6.347], [8.794, 6.92, 9.235], [9.136, 1.141, 5.515], [7.666, 6.694, 5.719], [9.913, 1.047, 2.883], [6.645, 4.85, 3.913], [6.316, 0.663, 1.268], [6.406, 9.924, 8.919], [1.867, 2.379, 1.229], [7.582, 4.199, 6.37], [2.161, 2.131, 8.696], [2.996, 6.291, 0.307], [9.3, 8.365, 2.232], [2.002, 10.12, 1.337], [4.556, 8.582, 7.27], [9.412, 2.484, 0.363], [0.678, 0.25, 9.852], [4.109, 0.924, 10.178], [7.866, 9.166, 5.697], [5.587, 9.876, 5.342], [10.143, 1.592, 7.743], [8.397, 5.041, 0.534], [2.069, 5.825, 5.256], [1.355, 8.198, 2.588], [4.237, 4.46, 4.412], [6.842, 7.55, 7.78], [10.139, 6.126, 4.423], [8.818, 10.334, 0.585], [0.89, 4.387, 10.015], [8.908, 4.151, 8.311], [7.536, 10.102, 3.213], [3.627, 6.822, 3.02], [9.021, 3.56, 2.72], [5.896, 2.957, 9.388], [10.104, 3.462, 5.874], [1.597, 0.737, 6.153], [0.155, 8.068, 0.094], [3.771, 5.795, 7.839], [3.815, 4.154, 9.947], [6.687, 5.216, 8.787], [6.435, 7.814, 3.566], [7.952, 1.91, 8.711], [2.39, 4.648, 2.357], [6.994, 3.076, 1.187], [1.247, 8.651, 7.317], [4.759, 9.048, 1.837], [4.797, 1.909, 4.529], [0.98, 3.164, 3.573], [3.137, 9.0, 9.216], [2.856, 0.816, 3.518], [0.232, 5.857, 1.734], [4.416, 3.038, 1.889], [2.665, 2.953, 5.647], [5.645, 5.574, 1.737], [4.925, 3.775, 6.845]], "Ti": [[8.506, 2.588, 7.009], [9.765, 2.399, 4.094], [3.876, 5.153, 1.281], [0.378, 5.24, 5.957], [4.597, 10.109, 8.63], [7.188, 0.429, 5.004], [2.252, 5.109, 9.246], [0.011, 7.696, 8.573], [7.784, 3.706, 9.658], [9.415, 1.042, 9.544], [0.23, 9.456, 1.279], [5.342, 2.112, 0.637], [2.913, 7.897, 7.878], [6.106, 8.134, 6.061], [9.12, 6.851, 0.982], [1.413, 2.405, 7.143], [3.345, 4.676, 6.121], [7.58, 8.59, 9.109], [5.081, 4.439, 8.534], [7.364, 4.756, 2.204], [6.487, 9.085, 1.964], [7.959, 5.852, 7.355], [5.267, 6.319, 3.752], [2.236, 1.15, 0.019]]}}, "structure_relaxed_by_dft": {"cubic_cell_side_angstrom": 10.353, "positions_angstrom": {"Hf": [[3.638, 0.45, 5.451], [3.047, 2.818, 3.443], [1.536, 6.347, 3.234], [6.075, 3.323, 5.115], [0.362, 3.778, 1.484], [3.052, 9.198, 2.852], [10.277, 9.967, 6.397], [8.076, 1.474, 1.975], [8.686, 7.742, 4.196]], "O": [[7.483, 2.146, 3.915], [8.202, 6.316, 2.581], [9.185, 9.335, 8.242], [7.242, 8.037, 0.547], [1.56, 6.736, 8.695], [9.86, 6.35, 7.08], [3.164, 8.994, 4.809], [1.702, 4.418, 7.324], [4.183, 0.884, 7.373], [5.031, 6.683, 5.511], [10.23, 8.795, 4.875], [6.893, 1.785, 6.34], [8.776, 6.885, 9.197], [9.124, 1.128, 5.497], [7.668, 6.684, 5.721], [9.901, 1.039, 2.858], [6.65, 4.847, 3.917], [6.298, 0.67, 1.272], [6.381, 9.892, 8.947], [1.851, 2.374, 1.233], [7.587, 4.198, 6.35], [2.154, 2.135, 8.682], [2.994, 6.288, 0.289], [9.275, 8.363, 2.247], [2.0, 10.098, 1.321], [4.543, 8.58, 7.263], [9.356, 2.469, 0.354], [0.657, 0.264, 9.847], [4.097, 0.933, 10.157], [7.855, 9.143, 5.693], [5.585, 9.864, 5.351], [10.132, 1.583, 7.726], [8.4, 5.025, 0.54], [2.064, 5.821, 5.235], [1.341, 8.187, 2.588], [4.239, 4.46, 4.388], [6.816, 7.54, 7.777], [10.119, 6.113, 4.404], [8.772, 10.302, 0.591], [0.882, 4.371, 9.987], [8.909, 4.14, 8.302], [7.514, 10.093, 3.216], [3.611, 6.818, 3.006], [9.001, 3.552, 2.709], [5.899, 2.96, 9.374], [10.113, 3.436, 5.876], [1.604, 0.745, 6.136], [0.119, 8.069, 0.096], [3.772, 5.808, 7.822], [3.799, 4.139, 9.916], [6.684, 5.213, 8.784], [6.431, 7.802, 3.579], [7.936, 1.907, 8.689], [2.38, 4.641, 2.338], [6.967, 3.081, 1.198], [1.247, 8.652, 7.338], [4.767, 9.017, 1.832], [4.796, 1.906, 4.515], [0.965, 3.17, 3.561], [3.139, 8.991, 9.224], [2.856, 0.816, 3.498], [0.228, 5.847, 1.726], [4.397, 3.04, 1.882], [2.671, 2.961, 5.625], [5.627, 5.562, 1.761], [4.927, 3.792, 6.825]], "Ti": [[8.506, 2.592, 6.994], [9.742, 2.387, 4.084], [3.866, 5.149, 1.274], [0.376, 5.237, 5.933], [4.586, 10.105, 8.616], [7.189, 0.421, 5.004], [2.247, 5.08, 9.209], [0.02, 7.681, 8.564], [7.786, 3.685, 9.654], [9.368, 0.988, 9.506], [0.225, 9.446, 1.304], [5.326, 2.111, 0.641], [2.926, 7.877, 7.892], [6.094, 8.114, 6.048], [9.093, 6.83, 0.975], [1.407, 2.411, 7.118], [3.356, 4.693, 6.1], [7.565, 8.564, 9.108], [5.085, 4.435, 8.522], [7.361, 4.737, 2.221], [6.496, 9.062, 1.965], [7.95, 5.851, 7.363], [5.249, 6.31, 3.732], [2.223, 1.158, 0.01]]}}, "run_times": ["melt and quench on the learned potential PET-MAD-S 1.6 (with VASP's single points, to correct its pressure), 6 runs (99 to 102 atoms): 4,792 to 8,827 s each on 4 vCPUs (AMD EPYC, Intel Xeon).", "r²SCAN+rVV10 relaxation in VASP, 6 runs (99 to 102 atoms): 364 to 2,160 s each on 16 vCPUs (AMD EPYC, Intel Xeon).", "r²SCAN response to a field in VASP, 4 runs (99 to 102 atoms): 1,251 to 1,629 s each on 16 vCPUs (AMD EPYC).", "r²SCAN+rVV10 force constants in VASP, 4 runs (99 to 102 atoms): 734 to 1,668 s each on 16 vCPUs (AMD EPYC, Intel Xeon).", "r²SCAN+rVV10 elastic constants in VASP, 6 runs (99 to 102 atoms): 917 to 2,945 s each on 16 vCPUs (AMD EPYC, Intel Xeon).", "HSE06 levels in VASP, 4 runs (99 to 102 atoms): 288 to 509 s each on 16 vCPUs (AMD EPYC, Intel Xeon).", "r²SCAN optical spectrum in VASP, 4 runs (99 to 102 atoms): 940 to 1,114 s each on 16 vCPUs (AMD EPYC, Intel Xeon)."]}